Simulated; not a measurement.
{"subject": "A step of wet etching: the Si–N bond of Si(NH₂)F₂–NHSiH₃, attacked in water by H₃PO₄, with 3 further water molecules", "context": "The cluster is a free molecule that stands for one site of silicon nitride, with no lattice to hold it. The etchant is met in hot phosphoric acid. Clusters and etchants are crossed systematically, so this needn't be a workable etch, and one step's rate isn't a film's etch rate.", "cluster_smiles": "N[Si:1](F)(F)[NH:2][SiH3]", "etchant_smiles": "[OH:3]P(O)(O)=O", "numbered_atoms": "1 is the centre, 2 leaves it, and 3 or an atom like it attacks. Protons on N, O, S and halogens are free to move, so the names are of the starting forms.", "total_charge": 0, "method": {"search": "A learned potential (OrbMol-v2), with a correction for the solvent that we fitted to DFT, searched at random for the complexes, intermediates and saddles, with protons passing directly or by way of the other molecules. It kept only paths on which the named etchant breaks the named bond, though a water may bind the centre too, and which leave the cluster's other bonds whole. So an attack by another of the molecules, on another bond or on a capping group may be faster. Most of that search ran on a quicker network that we taught to copy the potential, which then refined the lowest. All structures are closed shells, so no path by way of radicals, or of the solid's own electrons and holes, was searched.", "structures_and_vibrations": "B3LYP-D4 in PySCF, in a C-PCM continuum of water with SMD's radii (but at least 2 Å for metals), then converged the lowest candidates, followed each saddle downhill to both its ends by relaxations in short steps, and gave the vibrations, by differences of its forces. Its basis is def2-SVP on H to F, and def2-TZVP on heavier atoms without the main groups' f functions, with diffuse functions on N, chalcogens and halogens. Every structure, vibration and energy here is from DFT or beyond. ", "energies": "Final energies are single points by PySCF, in the def2-TZVPD basis with density fitting, in SMD's continuum of water at 25 °C, with SMD18's radii for Br and I and at least 2 Å for each metal. Elements past Kr have def2's scalar-relativistic core potentials, and there is no other relativity, no spin–orbit coupling and no counterpoise correction. The second continuum is C-PCM, with 1.2 times the van der Waals radii (1.32 Å for H, and at least 2.4 Å for metals) and no surface tensions. The values in a vacuum are on the same structures. There most ions with two or more negative charges don't bind their last electrons, which only the basis holds in. CCSD(T) is a composite estimate of its basis limit in a vacuum, with ωB97M-V's solvation energy added: Hartree–Fock in quadruple zeta, MP2's correlation extrapolated from triple and quadruple zeta (both by PySCF), and Psi4's DLPNO-CCSD(T) less its local MP2 in triple zeta, with its normal cut-offs, but for a tight one on pairs and looser ones on triples. The bases are jun-cc-pV(n+d)Z for H, B to F and Al to Cl, cc-pwCVnZ for the d block, and aug-cc-pwCVnZ less its highest diffuse shell for the heavier p block, with core potentials from Cu on. The d block's outer cores and the heavier p block's d shells are correlated, and other cores are frozen. On 14 small reactions of ours, the local approximation was 0.014 eV (0.6% of their mean size) from canonical CCSD(T) on average, and at most 0.04 eV (3%), and bound every complex a little too weakly.", "charges_and_bond_orders": "Charges, Wiberg's bond orders (both in intrinsic atomic orbitals) and frontier levels are ωB97M-V's in SMD. Atoms are numbered by their lines in that point's own structure, and angles are in degrees.", "free_energies": "A free energy adds to each method's energy the zero-point and thermal terms of a rigid rotor and harmonic oscillator, with Grimme's free-rotor entropy for soft modes, at 1 mol/L. Each state is the lowest arrangement that was found for it, with no symmetry number or entropy of conformers, so values are for one bond. Changes of conformer and of hydrogen bonds, the moves of protons away from an intermediate's centre or within the reactants' and products' complexes, and a metal's uptake of water are all taken to be fast.", "barriers_and_rates": "The barrier is the largest rise in free energy along the path, from the separate reactants, their complex, or any intermediate that is reached before that rise's top. B3LYP-D4, with estimated thermal terms, judges which minima off the path are so reached. But where such a minimum seemed deep enough to raise the barrier, and its way in lay within about 30 kJ/mol of that top, ωB97M-V at 25 °C settles it for all methods. Every method's barrier is along the path that is lowest by ωB97M-V, which needn't be its own lowest. Rates are Eyring's, with no tunnelling or recrossing. The continuum is that of pure water at 25 °C at every temperature, which is a rough stand-in for a hot or concentrated bath, and its own entropy is counted in the energy. Bringing molecules together costs a gas's entropy here, so a barrier from the separate reactants probably grows too fast with temperature, by roughly 15 kJ/mol in 100 K, and these rates give no reliable activation energy."}, "known_errors": "These calculations missed their check against measurements, in every method. On 31 measured rates of molecules in water, ωB97M-V's barriers are 13 kJ/mol (17%) off on average, which is over a hundredfold in rate. It orders 49 of 53 clearly different pairs of molecules' rates rightly, but its differences are about as far off as the measured ones are large. Against 19 etch rates of Si, Ge and their compounds, each taken as one site's barrier, it's 27 kJ/mol (30%) off, and orders only 16 of 21 clear pairs rightly, so it doesn't predict selectivities. Its 22 activation energies are 30 kJ/mol (51%) too low on average. No molecule tested an oxidation, fluoride's attack on Si, or any bond of Si or Ge but Si–O, and nothing tested HfO₂, ZrO₂, a low-k film or any III–V compound but AlN. For Si–N bonds, ωB97M-V's barriers are 38 kJ/mol (40%) too low on average against six etch rates of silicon nitride, and they wrongly make it faster than silica in dilute HF. In our own tests, three new searches in place of the one, with an earlier and less thorough way of following them up, moved 102 barriers by 4 kJ/mol (6%) on average, 13 of them by over 10, and by at most 26. Converging and vibrating the structures again in a triple-zeta basis on every atom moved 21 smaller cases' barriers by 1.2 kJ/mol (1.4%) on average, and by at most 4. The forces leave out the grid's response. Adding it, on a finer grid, moved 34 structures' free energies by 0.3 kJ/mol on average (0.4% of a typical barrier), and by at most 3.", "separate_reactants": {"about": "The zero of every level is the cluster alone at 1 mol/L, and the etchant together with its waters at 1 mol/L, each in the continuum.", "cluster": {"centre": "Si2", "centre's_charge": 1.97, "centre's_neighbours": [{"atoms": "Si2–N5", "group": "NH(Si), which leaves", "length_ang": 1.686, "bond_order": 0.83, "charge": -1.21, "hydrogen_bonds_accepted": 0}, {"atoms": "Si2–N1", "group": "NH₂", "length_ang": 1.676, "bond_order": 0.87, "charge": -1.06, "hydrogen_bonds_accepted": 0, "angle_from_the_leaving_atom": 112}, {"atoms": "Si2–F3", "group": "F", "length_ang": 1.616, "bond_order": 0.62, "charge": -0.59, "hydrogen_bonds_accepted": 0, "angle_from_the_leaving_atom": 107}, {"atoms": "Si2–F4", "group": "F", "length_ang": 1.615, "bond_order": 0.62, "charge": -0.59, "hydrogen_bonds_accepted": 0, "angle_from_the_leaving_atom": 114}], "highest_filled_eV": -10.246, "lowest_empty_eV": 0.798}, "etchant_with_its_waters": {"molecules": "H₃PO₄ + 3 H₂O", "highest_filled_eV": -11.023, "imaginary_modes_counted_as_real_per_cm": ["14i"]}}, "mechanism": "associative: the centre takes a new group, and the bond breaks afterwards", "lowest_path_found": [{"point": "the reactants' complex", "molecules": "Si₂H₆N₂F₂ + H₃PO₄ + 3 H₂O", "free_energy_at_25_C_kJ_per_mol": {"ωB97M-V": 24.9, "PBE0-D3(BJ)": 14.8, "r²SCAN-D4": 17.9, "LC-ωPBE-D3(BJ)": 23.5, "ωB97M-V in C-PCM": 26.1}, "energy_without_thermal_terms_by_ωB97M-V_kJ_per_mol": -38.5, "centre": "Si2", "centre's_charge": 1.97, "centre's_neighbours": [{"atoms": "Si2–N5", "group": "NH(Si), which leaves", "length_ang": 1.678, "bond_order": 0.85, "charge": -1.21, "hydrogen_bonds_accepted": 0}, {"atoms": "Si2–N1", "group": "NH₂", "length_ang": 1.701, "bond_order": 0.81, "charge": -1.03, "hydrogen_bonds_accepted": 1, "angle_from_the_leaving_atom": 111}, {"atoms": "Si2–F3", "group": "F", "length_ang": 1.612, "bond_order": 0.63, "charge": -0.58, "hydrogen_bonds_accepted": 0, "angle_from_the_leaving_atom": 108}, {"atoms": "Si2–F4", "group": "F", "length_ang": 1.611, "bond_order": 0.63, "charge": -0.58, "hydrogen_bonds_accepted": 0, "angle_from_the_leaving_atom": 115}]}, {"point": "saddle 1", "what": "Between the two ends of its descents, Si2–O11 forms.", "unstable_mode_per_cm": "28i", "that_mode_mostly_changes": ["Si2–O11"], "free_energy_at_25_C_kJ_per_mol": {"ωB97M-V": 35.8, "PBE0-D3(BJ)": 27.7, "r²SCAN-D4": 23.9, "LC-ωPBE-D3(BJ)": 34.1, "ωB97M-V in C-PCM": 36.6}, "energy_without_thermal_terms_by_ωB97M-V_kJ_per_mol": -34.0, "centre": "Si2", "centre's_charge": 2.01, "centre's_neighbours": [{"atoms": "Si2–N5", "group": "NH(Si), which leaves", "length_ang": 1.658, "bond_order": 0.9, "charge": -1.21, "hydrogen_bonds_accepted": 0}, {"atoms": "Si2–N1", "group": "NH₃", "length_ang": 1.797, "bond_order": 0.6, "charge": -0.83, "hydrogen_bonds_accepted": 0, "angle_from_the_leaving_atom": 115}, {"atoms": "Si2–F3", "group": "F", "length_ang": 1.591, "bond_order": 0.66, "charge": -0.56, "hydrogen_bonds_accepted": 0, "angle_from_the_leaving_atom": 116}, {"atoms": "Si2–F4", "group": "F", "length_ang": 1.594, "bond_order": 0.66, "charge": -0.56, "hydrogen_bonds_accepted": 0, "angle_from_the_leaving_atom": 111}, {"atoms": "Si2–O11", "group": "O(P)", "length_ang": 3.12, "bond_order": 0.03, "charge": -1.06, "hydrogen_bonds_accepted": 2, "angle_from_the_leaving_atom": 65}], "other_imaginary_modes_counted_as_real_per_cm": ["7i"]}, {"point": "intermediate 1", "what": "an adduct", "molecules": "Si₂H₉PN₂O₄F₂ + 3 H₂O", "free_energy_at_25_C_kJ_per_mol": {"ωB97M-V": -31.7, "PBE0-D3(BJ)": -33.0, "r²SCAN-D4": -36.3, "LC-ωPBE-D3(BJ)": -35.0, "ωB97M-V in C-PCM": -30.2}, "energy_without_thermal_terms_by_ωB97M-V_kJ_per_mol": -106.9, "centre": "Si2", "centre's_charge": 1.91, "centre's_neighbours": [{"atoms": "Si2–N5", "group": "NH(Si), which leaves", "length_ang": 1.708, "bond_order": 0.81, "charge": -1.19, "hydrogen_bonds_accepted": 0}, {"atoms": "Si2–N1", "group": "NH₃", "length_ang": 1.934, "bond_order": 0.47, "charge": -0.78, "hydrogen_bonds_accepted": 0, "angle_from_the_leaving_atom": 92}, {"atoms": "Si2–F3", "group": "F", "length_ang": 1.635, "bond_order": 0.6, "charge": -0.59, "hydrogen_bonds_accepted": 0, "angle_from_the_leaving_atom": 125}, {"atoms": "Si2–F4", "group": "F", "length_ang": 1.717, "bond_order": 0.48, "charge": -0.6, "hydrogen_bonds_accepted": 1, "angle_from_the_leaving_atom": 91}, {"atoms": "Si2–O10", "group": "O(P)", "length_ang": 1.681, "bond_order": 0.61, "charge": -0.98, "hydrogen_bonds_accepted": 0, "angle_from_the_leaving_atom": 124}]}, {"point": "saddle 2", "what": "Between the two ends of its descents, Si2–O12 forms.", "unstable_mode_per_cm": "84i", "that_mode_mostly_changes": ["Si2–O12"], "free_energy_at_25_C_kJ_per_mol": {"ωB97M-V": 0.3, "PBE0-D3(BJ)": 3.4, "r²SCAN-D4": -5.1, "LC-ωPBE-D3(BJ)": -1.3, "ωB97M-V in C-PCM": -0.4}, "energy_without_thermal_terms_by_ωB97M-V_kJ_per_mol": -77.6, "centre": "Si2", "centre's_charge": 1.89, "centre's_neighbours": [{"atoms": "Si2–N5", "group": "NH(Si), which leaves", "length_ang": 1.737, "bond_order": 0.72, "charge": -1.18, "hydrogen_bonds_accepted": 1}, {"atoms": "Si2–N1", "group": "NH₃", "length_ang": 1.913, "bond_order": 0.49, "charge": -0.76, "hydrogen_bonds_accepted": 0, "angle_from_the_leaving_atom": 97}, {"atoms": "Si2–F3", "group": "F", "length_ang": 1.653, "bond_order": 0.57, "charge": -0.61, "hydrogen_bonds_accepted": 0, "angle_from_the_leaving_atom": 107}, {"atoms": "Si2–F4", "group": "F", "length_ang": 1.684, "bond_order": 0.54, "charge": -0.6, "hydrogen_bonds_accepted": 0, "angle_from_the_leaving_atom": 99}, {"atoms": "Si2–O11", "group": "O(P)", "length_ang": 1.721, "bond_order": 0.58, "charge": -0.98, "hydrogen_bonds_accepted": 0, "angle_from_the_leaving_atom": 106}, {"atoms": "Si2–O12", "group": "OH₂", "length_ang": 2.758, "bond_order": 0.09, "charge": -0.79, "hydrogen_bonds_accepted": 0, "angle_from_the_leaving_atom": 175}]}, {"point": "intermediate 2", "what": "an adduct", "molecules": "Si₂H₁₁PN₂O₅F₂ + 2 H₂O", "free_energy_at_25_C_kJ_per_mol": {"ωB97M-V": -15.4, "PBE0-D3(BJ)": -14.9, "r²SCAN-D4": -24.7, "LC-ωPBE-D3(BJ)": -21.9, "ωB97M-V in C-PCM": -16.8}, "energy_without_thermal_terms_by_ωB97M-V_kJ_per_mol": -99.8, "centre": "Si2", "centre's_charge": 1.85, "centre's_neighbours": [{"atoms": "Si2–N5", "group": "NH(Si), which leaves", "length_ang": 1.821, "bond_order": 0.63, "charge": -1.14, "hydrogen_bonds_accepted": 1}, {"atoms": "Si2–N1", "group": "NH₃", "length_ang": 1.929, "bond_order": 0.47, "charge": -0.76, "hydrogen_bonds_accepted": 0, "angle_from_the_leaving_atom": 92}, {"atoms": "Si2–F3", "group": "F", "length_ang": 1.684, "bond_order": 0.52, "charge": -0.63, "hydrogen_bonds_accepted": 0, "angle_from_the_leaving_atom": 97}, {"atoms": "Si2–F4", "group": "F", "length_ang": 1.703, "bond_order": 0.5, "charge": -0.61, "hydrogen_bonds_accepted": 1, "angle_from_the_leaving_atom": 91}, {"atoms": "Si2–O11", "group": "O(P)", "length_ang": 1.781, "bond_order": 0.5, "charge": -0.99, "hydrogen_bonds_accepted": 0, "angle_from_the_leaving_atom": 96}, {"atoms": "Si2–O12", "group": "OH₂", "length_ang": 1.891, "bond_order": 0.42, "charge": -0.69, "hydrogen_bonds_accepted": 0, "angle_from_the_leaving_atom": 178}]}, {"point": "saddle 3", "what": "Between the two ends of its descents, H22 moves from O9 to N5.", "unstable_mode_per_cm": "423i", "that_mode_mostly_changes": ["N5–H22", "O9–H22"], "free_energy_at_25_C_kJ_per_mol": {"ωB97M-V": -18.4, "PBE0-D3(BJ)": -20.4, "r²SCAN-D4": -31.3, "LC-ωPBE-D3(BJ)": -26.7, "ωB97M-V in C-PCM": -18.6}, "energy_without_thermal_terms_by_ωB97M-V_kJ_per_mol": -97.6, "note": "By ωB97M-V, with the thermal terms, it lies under a neighbouring minimum, and so is no barrier from that side.", "centre": "Si2", "centre's_charge": 1.86, "centre's_neighbours": [{"atoms": "Si2–N5", "group": "NH(Si), which leaves", "length_ang": 1.84, "bond_order": 0.6, "charge": -1.1, "hydrogen_bonds_accepted": 1}, {"atoms": "Si2–N1", "group": "NH₃", "length_ang": 1.931, "bond_order": 0.47, "charge": -0.77, "hydrogen_bonds_accepted": 0, "angle_from_the_leaving_atom": 92}, {"atoms": "Si2–F3", "group": "F", "length_ang": 1.682, "bond_order": 0.52, "charge": -0.63, "hydrogen_bonds_accepted": 0, "angle_from_the_leaving_atom": 96}, {"atoms": "Si2–F4", "group": "F", "length_ang": 1.699, "bond_order": 0.5, "charge": -0.61, "hydrogen_bonds_accepted": 1, "angle_from_the_leaving_atom": 91}, {"atoms": "Si2–O11", "group": "O(P)", "length_ang": 1.77, "bond_order": 0.52, "charge": -0.99, "hydrogen_bonds_accepted": 0, "angle_from_the_leaving_atom": 95}, {"atoms": "Si2–O12", "group": "OH₂", "length_ang": 1.881, "bond_order": 0.42, "charge": -0.69, "hydrogen_bonds_accepted": 0, "angle_from_the_leaving_atom": 178}], "other_changing_bonds": [{"atoms": "N5–H22", "length_ang": 1.451, "bond_order": 0.29}, {"atoms": "O9–H22", "length_ang": 1.113, "bond_order": 0.53}]}, {"point": "intermediate 3", "what": "an adduct", "molecules": "Si₂H₁₁PN₂O₅F₂ + 2 H₂O", "free_energy_at_25_C_kJ_per_mol": {"ωB97M-V": -49.8, "PBE0-D3(BJ)": -49.8, "r²SCAN-D4": -57.5, "LC-ωPBE-D3(BJ)": -59.5, "ωB97M-V in C-PCM": -38.7}, "energy_without_thermal_terms_by_ωB97M-V_kJ_per_mol": -143.5, "centre": "Si2", "centre's_charge": 1.89, "centre's_neighbours": [{"atoms": "Si2–N5", "group": "NH₂(Si), which leaves", "length_ang": 1.933, "bond_order": 0.47, "charge": -0.92, "hydrogen_bonds_accepted": 0}, {"atoms": "Si2–N1", "group": "NH₃", "length_ang": 1.899, "bond_order": 0.5, "charge": -0.77, "hydrogen_bonds_accepted": 0, "angle_from_the_leaving_atom": 177}, {"atoms": "Si2–F3", "group": "F", "length_ang": 1.68, "bond_order": 0.53, "charge": -0.63, "hydrogen_bonds_accepted": 0, "angle_from_the_leaving_atom": 88}, {"atoms": "Si2–F4", "group": "F", "length_ang": 1.695, "bond_order": 0.51, "charge": -0.6, "hydrogen_bonds_accepted": 1, "angle_from_the_leaving_atom": 89}, {"atoms": "Si2–O10", "group": "O(P)", "length_ang": 1.715, "bond_order": 0.56, "charge": -1.0, "hydrogen_bonds_accepted": 0, "angle_from_the_leaving_atom": 88}, {"atoms": "Si2–O12", "group": "OH₂", "length_ang": 1.841, "bond_order": 0.44, "charge": -0.71, "hydrogen_bonds_accepted": 0, "angle_from_the_leaving_atom": 91}]}, {"point": "saddle 4", "what": "Between the two ends of its descents, H21 moves from O13 to O9 and H22 moves from O12 to O13.", "unstable_mode_per_cm": "524i", "that_mode_mostly_changes": ["O12–H22", "O13–H22"], "free_energy_at_25_C_kJ_per_mol": {"ωB97M-V": -52.0, "PBE0-D3(BJ)": -55.1, "r²SCAN-D4": -64.9, "LC-ωPBE-D3(BJ)": -64.0, "ωB97M-V in C-PCM": -42.7}, "energy_without_thermal_terms_by_ωB97M-V_kJ_per_mol": -137.9, "note": "By ωB97M-V, with the thermal terms, it lies under a neighbouring minimum, and so is no barrier from that side.", "centre": "Si2", "centre's_charge": 1.88, "centre's_neighbours": [{"atoms": "Si2–N5", "group": "NH₂(Si), which leaves", "length_ang": 1.94, "bond_order": 0.46, "charge": -0.92, "hydrogen_bonds_accepted": 0}, {"atoms": "Si2–N1", "group": "NH₃", "length_ang": 1.908, "bond_order": 0.49, "charge": -0.77, "hydrogen_bonds_accepted": 0, "angle_from_the_leaving_atom": 176}, {"atoms": "Si2–F3", "group": "F", "length_ang": 1.688, "bond_order": 0.52, "charge": -0.64, "hydrogen_bonds_accepted": 0, "angle_from_the_leaving_atom": 88}, {"atoms": "Si2–F4", "group": "F", "length_ang": 1.71, "bond_order": 0.49, "charge": -0.61, "hydrogen_bonds_accepted": 1, "angle_from_the_leaving_atom": 88}, {"atoms": "Si2–O10", "group": "O(P)", "length_ang": 1.729, "bond_order": 0.55, "charge": -1.0, "hydrogen_bonds_accepted": 0, "angle_from_the_leaving_atom": 88}, {"atoms": "Si2–O12", "group": "OH", "length_ang": 1.782, "bond_order": 0.51, "charge": -0.79, "hydrogen_bonds_accepted": 1, "angle_from_the_leaving_atom": 91}], "other_changing_bonds": [{"atoms": "O9–H21", "length_ang": 1.516, "bond_order": 0.2}, {"atoms": "O12–H22", "length_ang": 1.237, "bond_order": 0.39}, {"atoms": "O13–H21", "length_ang": 1.036, "bond_order": 0.64}, {"atoms": "O13–H22", "length_ang": 1.179, "bond_order": 0.45}]}, {"point": "intermediate 4", "what": "an adduct", "molecules": "Si₂H₁₁PN₂O₅F₂ + 2 H₂O", "free_energy_at_25_C_kJ_per_mol": {"ωB97M-V": -67.2, "PBE0-D3(BJ)": -65.0, "r²SCAN-D4": -72.8, "LC-ωPBE-D3(BJ)": -74.5, "ωB97M-V in C-PCM": -68.1}, "energy_without_thermal_terms_by_ωB97M-V_kJ_per_mol": -159.8, "centre": "Si2", "centre's_charge": 1.88, "centre's_neighbours": [{"atoms": "Si2–N5", "group": "NH₂(Si), which leaves", "length_ang": 1.947, "bond_order": 0.45, "charge": -0.92, "hydrogen_bonds_accepted": 0}, {"atoms": "Si2–N1", "group": "NH₃", "length_ang": 1.917, "bond_order": 0.48, "charge": -0.76, "hydrogen_bonds_accepted": 0, "angle_from_the_leaving_atom": 175}, {"atoms": "Si2–F3", "group": "F", "length_ang": 1.693, "bond_order": 0.52, "charge": -0.64, "hydrogen_bonds_accepted": 0, "angle_from_the_leaving_atom": 89}, {"atoms": "Si2–F4", "group": "F", "length_ang": 1.723, "bond_order": 0.48, "charge": -0.61, "hydrogen_bonds_accepted": 1, "angle_from_the_leaving_atom": 87}, {"atoms": "Si2–O10", "group": "O(P)", "length_ang": 1.762, "bond_order": 0.5, "charge": -0.98, "hydrogen_bonds_accepted": 0, "angle_from_the_leaving_atom": 88}, {"atoms": "Si2–O12", "group": "OH", "length_ang": 1.729, "bond_order": 0.59, "charge": -0.9, "hydrogen_bonds_accepted": 1, "angle_from_the_leaving_atom": 92}], "imaginary_modes_counted_as_real_per_cm": ["31i"]}, {"point": "saddle 5", "what": "Between the two ends of its descents, Si2–N5 breaks.", "unstable_mode_per_cm": "72i", "that_mode_mostly_changes": ["Si2–N5"], "free_energy_at_25_C_kJ_per_mol": {"ωB97M-V": -27.0, "PBE0-D3(BJ)": -23.4, "r²SCAN-D4": -33.5, "LC-ωPBE-D3(BJ)": -28.7, "ωB97M-V in C-PCM": -20.3}, "energy_without_thermal_terms_by_ωB97M-V_kJ_per_mol": -103.8, "centre": "Si2", "centre's_charge": 1.96, "centre's_neighbours": [{"atoms": "Si2–N5", "group": "NH₂(Si), which leaves", "length_ang": 3.064, "bond_order": 0.06, "charge": -1.02, "hydrogen_bonds_accepted": 0}, {"atoms": "Si2–N1", "group": "NH₃", "length_ang": 1.921, "bond_order": 0.47, "charge": -0.76, "hydrogen_bonds_accepted": 0, "angle_from_the_leaving_atom": 84}, {"atoms": "Si2–F3", "group": "F", "length_ang": 1.638, "bond_order": 0.6, "charge": -0.59, "hydrogen_bonds_accepted": 0, "angle_from_the_leaving_atom": 70}, {"atoms": "Si2–F4", "group": "F", "length_ang": 1.682, "bond_order": 0.54, "charge": -0.59, "hydrogen_bonds_accepted": 1, "angle_from_the_leaving_atom": 87}, {"atoms": "Si2–O11", "group": "O(P)", "length_ang": 1.684, "bond_order": 0.6, "charge": -0.98, "hydrogen_bonds_accepted": 0, "angle_from_the_leaving_atom": 68}, {"atoms": "Si2–O12", "group": "OH", "length_ang": 1.663, "bond_order": 0.7, "charge": -0.89, "hydrogen_bonds_accepted": 1, "angle_from_the_leaving_atom": 175}]}, {"point": "the products' complex", "molecules": "SiH₅PNO₅F₂⁻ + SiH₆N⁺ + 2 H₂O", "free_energy_at_25_C_kJ_per_mol": {"ωB97M-V": -61.9, "PBE0-D3(BJ)": -63.8, "r²SCAN-D4": -69.4, "LC-ωPBE-D3(BJ)": -67.5, "ωB97M-V in C-PCM": -55.5}, "energy_without_thermal_terms_by_ωB97M-V_kJ_per_mol": -145.9, "centre": "Si2", "centre's_charge": 1.97, "centre's_neighbours": [{"atoms": "Si2–N5", "group": "NH₃(Si), which leaves", "length_ang": 4.512, "bond_order": 0, "charge": -0.8, "hydrogen_bonds_accepted": 0}, {"atoms": "Si2–N1", "group": "NH₃", "length_ang": 1.934, "bond_order": 0.46, "charge": -0.78, "hydrogen_bonds_accepted": 0}, {"atoms": "Si2–F3", "group": "F", "length_ang": 1.63, "bond_order": 0.6, "charge": -0.6, "hydrogen_bonds_accepted": 0}, {"atoms": "Si2–F4", "group": "F", "length_ang": 1.693, "bond_order": 0.53, "charge": -0.61, "hydrogen_bonds_accepted": 1}, {"atoms": "Si2–O10", "group": "O(P)", "length_ang": 1.66, "bond_order": 0.66, "charge": -0.99, "hydrogen_bonds_accepted": 0}, {"atoms": "Si2–O12", "group": "OH", "length_ang": 1.66, "bond_order": 0.71, "charge": -0.88, "hydrogen_bonds_accepted": 1}]}], "another_path": {"mechanism": "associative: the centre takes a new group, and the bond breaks afterwards", "points": ["the reactants' complex", "saddle 1", "intermediate 1", {"point": "saddle 6", "what": "Between the two ends of its descents, H21 moves from O7 to O13 and H26 moves from O13 to N5.", "unstable_mode_per_cm": "972i", "that_mode_mostly_changes": ["N5–H26", "O13–H26"], "free_energy_at_25_C_kJ_per_mol": {"ωB97M-V": 9.2, "PBE0-D3(BJ)": -3.2, "r²SCAN-D4": -9.5, "LC-ωPBE-D3(BJ)": -1.3, "ωB97M-V in C-PCM": 18.9}, "energy_without_thermal_terms_by_ωB97M-V_kJ_per_mol": -62.9, "centre": "Si2", "centre's_charge": 1.94, "centre's_neighbours": [{"atoms": "Si2–N5", "group": "NH(Si), which leaves", "length_ang": 1.789, "bond_order": 0.65, "charge": -1.08, "hydrogen_bonds_accepted": 1}, {"atoms": "Si2–N1", "group": "NH₃", "length_ang": 1.939, "bond_order": 0.47, "charge": -0.78, "hydrogen_bonds_accepted": 0, "angle_from_the_leaving_atom": 90}, {"atoms": "Si2–F3", "group": "F", "length_ang": 1.631, "bond_order": 0.61, "charge": -0.59, "hydrogen_bonds_accepted": 0, "angle_from_the_leaving_atom": 122}, {"atoms": "Si2–F4", "group": "F", "length_ang": 1.681, "bond_order": 0.53, "charge": -0.61, "hydrogen_bonds_accepted": 0, "angle_from_the_leaving_atom": 91}, {"atoms": "Si2–O10", "group": "O(P)", "length_ang": 1.652, "bond_order": 0.69, "charge": -0.98, "hydrogen_bonds_accepted": 0, "angle_from_the_leaving_atom": 119}], "other_changing_bonds": [{"atoms": "N5–H26", "length_ang": 1.338, "bond_order": 0.39}, {"atoms": "O7–H21", "length_ang": 1.465, "bond_order": 0.22}, {"atoms": "O13–H21", "length_ang": 1.049, "bond_order": 0.61}, {"atoms": "O13–H26", "length_ang": 1.191, "bond_order": 0.45}]}, {"point": "intermediate 5", "what": "an adduct", "molecules": "Si₂H₉PN₂O₄F₂ + 3 H₂O", "free_energy_at_25_C_kJ_per_mol": {"ωB97M-V": -21.2, "PBE0-D3(BJ)": -25.2, "r²SCAN-D4": -30.0, "LC-ωPBE-D3(BJ)": -26.6, "ωB97M-V in C-PCM": -16.3}, "energy_without_thermal_terms_by_ωB97M-V_kJ_per_mol": -105.6, "centre": "Si2", "centre's_charge": 1.96, "centre's_neighbours": [{"atoms": "Si2–N5", "group": "NH₂(Si), which leaves", "length_ang": 1.916, "bond_order": 0.5, "charge": -0.94, "hydrogen_bonds_accepted": 0}, {"atoms": "Si2–N1", "group": "NH₃", "length_ang": 1.896, "bond_order": 0.51, "charge": -0.77, "hydrogen_bonds_accepted": 0, "angle_from_the_leaving_atom": 176}, {"atoms": "Si2–F3", "group": "F", "length_ang": 1.625, "bond_order": 0.61, "charge": -0.58, "hydrogen_bonds_accepted": 0, "angle_from_the_leaving_atom": 89}, {"atoms": "Si2–F4", "group": "F", "length_ang": 1.625, "bond_order": 0.6, "charge": -0.58, "hydrogen_bonds_accepted": 0, "angle_from_the_leaving_atom": 90}, {"atoms": "Si2–O9", "group": "O(P)", "length_ang": 1.63, "bond_order": 0.7, "charge": -1.0, "hydrogen_bonds_accepted": 0, "angle_from_the_leaving_atom": 90}]}, {"point": "saddle 7", "what": "Between the two ends of its descents, Si2–O12 forms.", "unstable_mode_per_cm": "66i", "that_mode_mostly_changes": ["Si2–O12"], "free_energy_at_25_C_kJ_per_mol": {"ωB97M-V": -5.1, "PBE0-D3(BJ)": -1.0, "r²SCAN-D4": -9.4, "LC-ωPBE-D3(BJ)": -6.9, "ωB97M-V in C-PCM": 5.2}, "energy_without_thermal_terms_by_ωB97M-V_kJ_per_mol": -84.1, "centre": "Si2", "centre's_charge": 1.94, "centre's_neighbours": [{"atoms": "Si2–N5", "group": "NH₂(Si), which leaves", "length_ang": 1.91, "bond_order": 0.5, "charge": -0.94, "hydrogen_bonds_accepted": 0}, {"atoms": "Si2–N1", "group": "NH₃", "length_ang": 1.896, "bond_order": 0.5, "charge": -0.76, "hydrogen_bonds_accepted": 0, "angle_from_the_leaving_atom": 170}, {"atoms": "Si2–F3", "group": "F", "length_ang": 1.629, "bond_order": 0.6, "charge": -0.59, "hydrogen_bonds_accepted": 0, "angle_from_the_leaving_atom": 88}, {"atoms": "Si2–F4", "group": "F", "length_ang": 1.629, "bond_order": 0.59, "charge": -0.59, "hydrogen_bonds_accepted": 0, "angle_from_the_leaving_atom": 89}, {"atoms": "Si2–O10", "group": "O(P)", "length_ang": 1.64, "bond_order": 0.68, "charge": -0.99, "hydrogen_bonds_accepted": 0, "angle_from_the_leaving_atom": 94}, {"atoms": "Si2–O12", "group": "OH₂", "length_ang": 2.931, "bond_order": 0.06, "charge": -0.78, "hydrogen_bonds_accepted": 0, "angle_from_the_leaving_atom": 96}]}, "intermediate 3", "saddle 4", "intermediate 4", "saddle 5", "the products' complex"]}, "other_minima": [{"point": "intermediate 6", "what": "an adduct", "molecules": "Si₂H₉PN₂O₄F₂ + 3 H₂O", "free_energy_at_25_C_kJ_per_mol": {"ωB97M-V": -41.5, "PBE0-D3(BJ)": -42.9, "r²SCAN-D4": -44.6, "LC-ωPBE-D3(BJ)": -50.0, "ωB97M-V in C-PCM": -38.5}, "energy_without_thermal_terms_by_ωB97M-V_kJ_per_mol": -129.6, "centre": "Si2", "centre's_charge": 1.89, "centre's_neighbours": [{"atoms": "Si2–N5", "group": "NH₂(Si), which leaves", "length_ang": 1.951, "bond_order": 0.46, "charge": -0.92, "hydrogen_bonds_accepted": 0}, {"atoms": "Si2–N1", "group": "NH₃", "length_ang": 1.911, "bond_order": 0.49, "charge": -0.76, "hydrogen_bonds_accepted": 0, "angle_from_the_leaving_atom": 175}, {"atoms": "Si2–F3", "group": "F", "length_ang": 1.666, "bond_order": 0.54, "charge": -0.63, "hydrogen_bonds_accepted": 0, "angle_from_the_leaving_atom": 88}, {"atoms": "Si2–F4", "group": "F", "length_ang": 1.665, "bond_order": 0.53, "charge": -0.63, "hydrogen_bonds_accepted": 0, "angle_from_the_leaving_atom": 88}, {"atoms": "Si2–O7", "group": "O(P)", "length_ang": 1.83, "bond_order": 0.46, "charge": -0.98, "hydrogen_bonds_accepted": 1, "angle_from_the_leaving_atom": 90}, {"atoms": "Si2–O9", "group": "O(P)", "length_ang": 1.809, "bond_order": 0.49, "charge": -1.02, "hydrogen_bonds_accepted": 0, "angle_from_the_leaving_atom": 92}]}], "ways_into_side_wells": [{"from": "the reactants' complex", "to": "an adduct", "point": "saddle 8", "what": "Between the two ends of its descents, Si2–O12 forms and H26 moves from O12 to O10.", "unstable_mode_per_cm": "41i", "that_mode_mostly_changes": ["Si2–O12"], "free_energy_at_25_C_kJ_per_mol": {"ωB97M-V": 44.6, "PBE0-D3(BJ)": 39.7, "r²SCAN-D4": 36.8, "LC-ωPBE-D3(BJ)": 42.3, "ωB97M-V in C-PCM": 45.0}, "energy_without_thermal_terms_by_ωB97M-V_kJ_per_mol": -24.7, "centre": "Si2", "centre's_charge": 2.02, "centre's_neighbours": [{"atoms": "Si2–N5", "group": "NH(Si), which leaves", "length_ang": 1.663, "bond_order": 0.88, "charge": -1.2, "hydrogen_bonds_accepted": 0}, {"atoms": "Si2–N1", "group": "NH₃", "length_ang": 1.788, "bond_order": 0.6, "charge": -0.83, "hydrogen_bonds_accepted": 0, "angle_from_the_leaving_atom": 117}, {"atoms": "Si2–F3", "group": "F", "length_ang": 1.59, "bond_order": 0.67, "charge": -0.56, "hydrogen_bonds_accepted": 0, "angle_from_the_leaving_atom": 113}, {"atoms": "Si2–F4", "group": "F", "length_ang": 1.597, "bond_order": 0.66, "charge": -0.57, "hydrogen_bonds_accepted": 0, "angle_from_the_leaving_atom": 111}, {"atoms": "Si2–O12", "group": "OH₂", "length_ang": 2.994, "bond_order": 0.04, "charge": -0.8, "hydrogen_bonds_accepted": 0, "angle_from_the_leaving_atom": 78}]}, {"from": "intermediate 5", "to": "intermediate 6", "point": "saddle 9", "what": "Between the two ends of its descents, Si2–O7 forms.", "unstable_mode_per_cm": "148i", "that_mode_mostly_changes": ["Si2–O7"], "free_energy_at_25_C_kJ_per_mol": {"ωB97M-V": -8.7, "PBE0-D3(BJ)": -8.1, "r²SCAN-D4": -13.7, "LC-ωPBE-D3(BJ)": -11.7, "ωB97M-V in C-PCM": -5.8}, "energy_without_thermal_terms_by_ωB97M-V_kJ_per_mol": -96.0, "centre": "Si2", "centre's_charge": 1.92, "centre's_neighbours": [{"atoms": "Si2–N5", "group": "NH₂(Si), which leaves", "length_ang": 1.921, "bond_order": 0.5, "charge": -0.93, "hydrogen_bonds_accepted": 0}, {"atoms": "Si2–N1", "group": "NH₃", "length_ang": 1.897, "bond_order": 0.52, "charge": -0.77, "hydrogen_bonds_accepted": 0, "angle_from_the_leaving_atom": 175}, {"atoms": "Si2–F3", "group": "F", "length_ang": 1.639, "bond_order": 0.59, "charge": -0.6, "hydrogen_bonds_accepted": 0, "angle_from_the_leaving_atom": 87}, {"atoms": "Si2–F4", "group": "F", "length_ang": 1.626, "bond_order": 0.59, "charge": -0.6, "hydrogen_bonds_accepted": 0, "angle_from_the_leaving_atom": 92}, {"atoms": "Si2–O7", "group": "O(P)", "length_ang": 2.483, "bond_order": 0.14, "charge": -1.05, "hydrogen_bonds_accepted": 1, "angle_from_the_leaving_atom": 95}, {"atoms": "Si2–O9", "group": "O(P)", "length_ang": 1.697, "bond_order": 0.61, "charge": -1.0, "hydrogen_bonds_accepted": 0, "angle_from_the_leaving_atom": 90}]}], "net_reaction": {"about": "That bond's reaction with the neutral reagent, between separate molecules in the continuum with no explicit water, each at 1 mol/L but for water, which is pure. Against eight measured equilibria, ωB97M-V's net reactions are 28 kJ/mol (109%) too favourable for the four in which HF replaces a borate's OH, and 6 (47%) off on average for the rest.", "smiles": "N[Si](F)(F)N[SiH3] + O=P(O)(O)O >> N[SiH3] + N[Si](F)(F)OP(=O)(O)O", "free_energy_at_25_C_kJ_per_mol": {"ωB97M-V": -19.2, "PBE0-D3(BJ)": -17.1, "r²SCAN-D4": -21.5, "LC-ωPBE-D3(BJ)": -17.1, "CCSD(T)": -20.6, "ωB97M-V in C-PCM": -22.7}, "energy_without_thermal_terms_by_ωB97M-V_kJ_per_mol": -19.4}, "other_saddles_or_held_points": {"about": "These are the structures' own B3LYP-D4 energies, with no thermal terms, above the reactants' complex. None is on the paths above.", "list": [{"between": ["an adduct", "an adduct"], "is_a_saddle": true, "energy_kJ_per_mol": -34.2, "changing_bonds_ang": ["N–H 1.28", "O–H 1.22"]}, {"between": ["an adduct", "an adduct"], "is_a_saddle": true, "energy_kJ_per_mol": -27.4, "changing_bonds_ang": ["Si–O 2.69"]}, {"between": ["intermediate 2", "an adduct"], "is_a_saddle": true, "energy_kJ_per_mol": 6.5, "changing_bonds_ang": ["Si–O 2.58", "O–H 1.05", "O–H 1.48"]}, {"between": ["intermediate 1", "an adduct"], "is_a_saddle": true, "energy_kJ_per_mol": 8.4, "changing_bonds_ang": ["O–H 1.15", "O–H 1.28"]}, {"between": ["the reactants' complex", "an adduct"], "is_a_saddle": true, "energy_kJ_per_mol": 16.5, "changing_bonds_ang": ["Si–O 2.36"]}]}, "starts_in_the_search": 9196, "doubts": ["Some of these results are doubtful; see the notes after them."], "series": ["Si–NHSiH₃, with NH₂ or F on the centre, in which what changes is the number of F groups on the centre", "Si(NH₂)F₂–NHSiH₃ with each etchant"], "structures_ang": {"the separate cluster": ["N 0.248 1.161 1.427", "Si 1.192 0.328 0.321", "F 2.471 -0.463 0.915", "F 1.914 1.456 -0.581", "N 0.290 -0.795 -0.556", "Si -1.391 -0.720 -1.014", "H 0.493 2.091 1.761", "H -0.384 0.680 2.063", "H 0.787 -1.632 -0.867", "H -2.291 -1.127 0.095", "H -1.588 -1.644 -2.155", "H -1.741 0.665 -1.408"], "the reactants' complex": ["N 0.047 1.610 -1.937", "Si 1.164 2.192 -0.793", "F 0.749 3.570 -0.067", "F 2.456 2.651 -1.639", "N 1.470 1.050 0.397", "Si 1.935 1.212 2.066", "O 0.703 -0.886 -2.854", "P 0.250 -2.068 -1.916", "O 0.941 -1.741 -0.538", "O -1.304 -1.973 -1.684", "O 0.611 -3.373 -2.510", "O -1.823 -0.185 2.095", "O -2.207 0.202 -0.588", "O -0.165 -2.345 1.682", "H -0.861 1.312 -1.556", "H -0.091 2.160 -2.787", "H 1.347 0.079 0.077", "H 2.907 0.146 2.407", "H 2.546 2.548 2.255", "H 0.770 1.090 2.981", "H 0.496 0.051 -2.523", "H 0.472 -2.051 0.322", "H -1.659 -1.123 -1.254", "H -2.633 -0.353 2.603", "H -1.358 0.516 2.581", "H -2.114 0.127 0.394", "H -3.150 0.348 -0.756", "H -0.701 -3.154 1.664", "H -0.798 -1.612 1.877"], "saddle 1": ["N 0.329 0.889 -3.136", "Si 0.327 -0.845 -2.666", "F 1.871 -1.164 -2.455", "F -0.104 -1.595 -4.004", "N -0.681 -1.234 -1.408", "Si -2.213 -2.069 -1.295", "O -0.909 1.705 0.853", "P 0.557 1.773 0.226", "O 1.419 2.639 1.245", "O 0.483 2.552 -1.062", "O 1.109 0.372 0.099", "O 1.841 1.355 3.527", "O -1.511 -0.598 2.004", "O 1.170 -1.037 2.347", "H 0.411 1.573 -2.295", "H 1.097 1.124 -3.782", "H -0.315 -0.839 -0.528", "H -3.275 -1.141 -0.842", "H -2.107 -3.189 -0.332", "H -2.536 -2.584 -2.644", "H -0.617 -0.926 2.259", "H 1.572 2.190 2.134", "H -1.142 0.840 1.313", "H -1.996 -0.496 2.837", "H 1.636 0.428 3.254", "H 1.183 1.573 4.206", "H -0.543 1.151 -3.620", "H 1.700 -1.846 2.312", "H 1.248 -0.600 1.453"], "intermediate 1": ["N -0.639 1.154 -1.638", "Si 0.767 -0.066 -1.113", "F 1.693 0.625 -2.271", "F 2.081 -1.084 -0.684", "N -0.243 -1.424 -1.347", "Si 0.149 -3.094 -1.071", "O -0.935 0.009 1.899", "P 0.279 1.000 1.756", "O -0.067 2.428 1.966", "O 0.903 0.759 0.345", "O 1.324 0.490 2.799", "O -0.122 3.815 -0.452", "O -2.898 0.492 0.232", "O 2.580 -1.609 1.973", "H -0.384 2.136 -1.429", "H -0.863 1.099 -2.637", "H -1.204 -1.261 -1.644", "H 0.555 -3.359 0.332", "H 1.228 -3.588 -1.963", "H -1.087 -3.867 -1.356", "H -1.729 0.195 1.304", "H -1.515 0.978 -1.122", "H -0.066 3.394 0.437", "H 0.756 4.196 -0.601", "H 2.116 -2.433 2.195", "H -3.447 -0.284 0.035", "H -3.520 1.180 0.518", "H 1.813 -0.368 2.532", "H 2.475 -1.515 1.003"], "saddle 2": ["N 0.073 -0.374 -2.373", "Si 1.126 -0.259 -0.781", "F 2.431 -0.540 -1.757", "F 2.067 -0.632 0.565", "N 1.003 1.459 -0.563", "Si 1.686 2.344 0.774", "O -0.100 -3.206 1.115", "P -0.553 -1.799 1.262", "O 0.090 -1.047 2.510", "O -2.080 -1.696 1.526", "O -0.252 -0.931 0.000", "O 1.169 -2.962 -1.333", "O -1.849 1.956 -0.376", "O -3.033 0.652 1.651", "H 0.465 0.158 -3.158", "H 0.022 -1.354 -2.674", "H 1.023 1.991 -1.437", "H 1.292 3.766 0.615", "H 1.133 1.817 2.043", "H 3.169 2.278 0.844", "H -1.942 2.921 -0.358", "H 1.035 -0.839 2.383", "H -2.617 1.172 0.908", "H -2.484 -0.742 1.578", "H -0.875 1.793 -0.398", "H 2.090 -3.260 -1.325", "H -0.890 -0.053 -2.232", "H 0.788 -3.275 -0.483", "H -3.987 0.661 1.474"], "intermediate 2": ["N 1.903 1.358 -0.932", "Si 0.175 1.162 -0.096", "F -0.079 2.810 -0.328", "F -1.385 0.939 0.549", "N 0.885 1.284 1.576", "Si -0.002 2.002 2.902", "O 0.627 -3.086 0.258", "P 0.215 -1.750 0.749", "O 0.985 -1.306 2.046", "O -1.342 -1.789 1.099", "O 0.410 -0.596 -0.263", "O -0.547 0.985 -1.835", "O -0.318 -3.337 -2.329", "O -1.866 -1.112 -2.467", "H 2.585 0.677 -0.582", "H 2.301 2.291 -0.781", "H 1.854 1.610 1.583", "H 0.979 2.320 3.970", "H -0.722 3.250 2.544", "H -0.988 1.034 3.437", "H 0.038 -3.356 -1.409", "H 1.052 -0.262 2.017", "H -1.736 -0.892 1.118", "H -0.829 -4.156 -2.421", "H -1.059 1.750 -2.143", "H -2.597 -1.240 -1.844", "H 1.850 1.223 -1.946", "H -1.321 -1.942 -2.406", "H -1.069 0.128 -2.068"], "saddle 3": ["N 1.881 1.328 -0.938", "Si 0.156 1.143 -0.092", "F -0.065 2.798 -0.289", "F -1.391 0.946 0.583", "N 0.897 1.238 1.589", "Si 0.041 2.024 2.910", "O 0.640 -3.079 0.277", "P 0.190 -1.754 0.770", "O 0.901 -1.262 2.067", "O -1.381 -1.846 1.070", "O 0.370 -0.606 -0.260", "O -0.586 0.998 -1.815", "O -0.251 -3.299 -2.331", "O -1.849 -1.112 -2.496", "H 2.556 0.632 -0.605", "H 2.295 2.253 -0.782", "H 1.871 1.553 1.577", "H 1.042 2.326 3.964", "H -0.628 3.287 2.516", "H -0.972 1.095 3.462", "H 0.087 -3.326 -1.403", "H 0.986 -0.156 1.981", "H -1.794 -0.963 1.142", "H -0.736 -4.130 -2.449", "H -1.106 1.762 -2.111", "H -2.593 -1.260 -1.892", "H 1.816 1.205 -1.954", "H -1.285 -1.929 -2.424", "H -1.092 0.134 -2.067"], "intermediate 3": ["N 1.673 -1.227 1.294", "Si -0.139 -0.940 0.802", "F -0.573 -2.297 1.694", "F -0.338 0.084 2.137", "N -2.006 -0.697 0.369", "Si -2.483 0.834 -0.486", "O 0.912 2.738 -0.519", "P 1.382 1.249 -0.867", "O 1.356 1.129 -2.369", "O 0.224 0.350 -0.268", "O 2.676 0.924 -0.168", "O 0.070 -2.072 -0.634", "O 0.262 -1.206 -2.982", "O 0.303 2.793 2.084", "H 2.279 -0.488 0.878", "H 2.029 -2.133 0.974", "H -2.325 -1.502 -0.186", "H -3.965 0.819 -0.488", "H -1.985 0.782 -1.869", "H -1.998 1.982 0.294", "H 0.697 -0.311 -2.843", "H 0.143 -1.745 -1.630", "H -2.538 -0.776 1.246", "H 0.889 -1.726 -3.509", "H -0.213 -2.998 -0.576", "H 0.076 1.847 2.191", "H 1.797 -1.200 2.310", "H 1.068 2.935 2.662", "H 0.728 2.852 0.458"], "saddle 4": ["N 1.677 -1.265 1.260", "Si -0.147 -0.971 0.782", "F -0.582 -2.319 1.699", "F -0.307 0.046 2.147", "N -2.030 -0.677 0.420", "Si -2.496 0.821 -0.489", "O 0.917 2.752 -0.552", "P 1.367 1.249 -0.859", "O 1.324 1.088 -2.365", "O 0.211 0.382 -0.234", "O 2.672 0.931 -0.180", "O 0.005 -2.015 -0.654", "O 0.330 -1.194 -2.901", "O 0.287 2.764 2.051", "H 2.281 -0.525 0.851", "H 2.026 -2.167 0.923", "H -2.390 -1.500 -0.079", "H -3.979 0.812 -0.506", "H -1.990 0.722 -1.867", "H -2.019 1.997 0.252", "H 0.751 -0.258 -2.763", "H 0.169 -1.632 -1.819", "H -2.524 -0.695 1.321", "H 0.988 -1.738 -3.364", "H -0.195 -2.957 -0.557", "H 0.081 1.810 2.148", "H 1.811 -1.253 2.275", "H 1.044 2.919 2.636", "H 0.719 2.873 0.422"], "intermediate 4": ["N 1.671 -1.295 1.273", "Si -0.171 -1.004 0.825", "F -0.598 -2.305 1.820", "F -0.272 0.057 2.180", "N -2.066 -0.662 0.535", "Si -2.542 0.668 -0.598", "O 1.005 2.743 -0.455", "P 1.305 1.241 -0.825", "O 1.064 1.243 -2.379", "O 0.179 0.395 -0.188", "O 2.666 0.783 -0.425", "O -0.074 -2.006 -0.581", "O 0.517 -1.193 -3.061", "O 0.264 2.757 2.056", "H 2.291 -0.646 0.756", "H 1.967 -2.246 1.040", "H -2.486 -1.543 0.214", "H -4.023 0.624 -0.653", "H -1.991 0.380 -1.932", "H -2.108 1.954 -0.030", "H 0.888 0.303 -2.737", "H 0.303 -1.562 -2.158", "H -2.497 -0.494 1.452", "H 1.291 -1.690 -3.367", "H -0.235 -2.945 -0.415", "H 0.071 1.802 2.176", "H 1.850 -1.160 2.272", "H 0.974 2.956 2.685", "H 0.759 2.847 0.523"], "saddle 5": ["N 1.133 -0.592 -2.059", "Si 0.183 0.697 -0.998", "F 1.298 1.777 -1.523", "F -0.425 1.863 0.051", "N 2.659 0.590 0.803", "Si 2.227 1.500 2.209", "O -1.060 -2.729 -0.314", "P -0.824 -1.641 0.792", "O -0.169 -2.231 1.981", "O -2.256 -1.035 1.046", "O 0.040 -0.494 0.184", "O -1.106 0.652 -2.047", "O -2.153 1.332 2.124", "O -2.142 -1.876 -2.511", "H 2.052 -0.801 -1.653", "H 1.303 -0.262 -3.015", "H 3.459 0.916 0.261", "H 0.972 0.946 2.766", "H 3.241 1.488 3.303", "H 2.034 2.914 1.804", "H -1.527 -2.424 -1.167", "H 2.707 -0.424 0.897", "H -2.260 -0.144 1.532", "H -1.493 1.685 1.493", "H -1.833 1.264 -1.854", "H -3.112 -1.880 -2.485", "H 0.637 -1.488 -2.131", "H -1.701 1.325 2.983", "H -1.883 -0.926 -2.469"], "the products' complex": ["N -1.503 0.619 1.918", "Si -1.040 -1.192 1.419", "F -1.920 -1.688 2.699", "F -0.711 -2.801 1.006", "N 0.286 1.854 -1.635", "Si 0.926 0.537 -2.721", "O 1.098 1.458 0.942", "P 1.714 0.136 1.306", "O 2.599 -0.535 0.303", "O 0.561 -0.883 1.729", "O 2.494 0.380 2.688", "O -1.749 -0.877 -0.049", "O 1.783 -3.082 -0.408", "O -2.478 1.467 -1.313", "H -1.392 0.775 2.924", "H -0.871 1.285 1.450", "H -0.764 1.822 -1.580", "H 2.394 0.668 -2.727", "H 0.339 0.793 -4.051", "H 0.456 -0.728 -2.135", "H 0.926 -3.132 0.050", "H 2.112 -2.181 -0.178", "H 0.631 1.745 -0.638", "H -2.962 1.273 -2.130", "H -1.718 -1.605 -0.690", "H 3.044 -0.371 2.968", "H -2.468 0.871 1.682", "H -2.338 0.594 -0.880", "H 0.549 2.797 -1.949"], "saddle 6": ["N -0.865 0.846 -1.762", "Si 0.815 0.227 -1.018", "F 1.505 0.864 -2.351", "F 2.318 -0.294 -0.474", "N 0.196 -1.451 -0.987", "Si 1.335 -2.832 -0.878", "O -1.712 0.901 1.243", "P -0.463 1.754 1.357", "O -0.625 3.225 1.150", "O 0.608 1.180 0.316", "O 0.248 1.516 2.756", "O -0.712 3.753 -1.545", "O -1.296 -1.559 1.050", "O 0.681 -1.083 3.123", "H -0.848 1.883 -1.843", "H -1.057 0.476 -2.700", "H -0.498 -1.629 -1.723", "H 2.394 -2.743 -1.903", "H 0.503 -4.033 -1.124", "H 1.892 -2.878 0.488", "H -1.575 -0.556 1.180", "H -1.675 0.618 -1.175", "H 0.161 4.072 -1.818", "H -0.655 3.663 -0.562", "H 0.437 0.547 2.944", "H -0.605 -1.551 0.080", "H -2.093 -2.093 0.895", "H 1.549 -1.339 2.771", "H 0.037 -1.484 2.508"], "intermediate 5": ["N -0.768 -1.010 2.170", "Si 0.396 -0.954 0.674", "F -0.396 -2.227 0.048", "F 1.651 -1.220 1.672", "N 1.589 -1.020 -0.824", "Si 3.125 -0.052 -0.755", "O -2.474 0.792 0.082", "P -1.147 1.675 0.063", "O 0.020 0.590 0.314", "O -1.190 2.600 1.238", "O -0.898 2.248 -1.302", "O -2.583 -0.783 -2.040", "O -0.396 1.473 3.579", "O -0.111 0.150 -2.826", "H -1.752 -0.938 1.887", "H -0.590 -0.208 2.812", "H 1.031 -0.693 -1.645", "H 4.123 -0.888 -0.062", "H 2.838 1.193 -0.022", "H 3.523 0.221 -2.151", "H -0.683 -1.873 2.717", "H 1.822 -2.000 -1.031", "H -0.331 1.017 -2.391", "H -2.534 -1.717 -1.784", "H -1.704 -0.578 -2.442", "H 0.534 1.704 3.724", "H -0.656 1.958 2.753", "H 0.133 0.354 -3.741", "H -2.572 0.187 -0.719"], "saddle 7": ["N -1.514 1.980 1.072", "Si -1.003 0.267 0.440", "F -0.623 0.975 -0.977", "F -2.340 -0.335 1.148", "N -0.747 -1.420 -0.419", "Si -0.506 -2.904 0.609", "O 2.663 -0.551 1.071", "P 1.768 0.644 1.646", "O 1.897 1.870 0.782", "O 0.266 0.074 1.461", "O 2.051 0.758 3.105", "O -3.413 1.016 -1.051", "O 1.908 -1.020 -1.474", "O 2.343 1.615 -1.862", "H -0.779 2.682 0.930", "H -2.348 2.306 0.568", "H 0.106 -1.320 -1.010", "H 0.915 -2.922 0.992", "H -1.397 -2.819 1.778", "H -0.850 -4.059 -0.246", "H 2.416 -1.620 -2.041", "H -3.360 1.148 -2.009", "H -1.519 -1.575 -1.080", "H 2.103 -0.098 -1.791", "H -4.228 0.508 -0.920", "H 3.268 1.848 -2.032", "H -1.743 1.982 2.072", "H 2.210 1.763 -0.886", "H 2.456 -0.792 0.125"], "intermediate 6": ["N -1.799 -0.606 1.285", "Si -1.135 -1.153 -0.421", "F -2.368 -2.271 -0.496", "F -1.972 0.103 -1.122", "N -0.607 -1.715 -2.214", "Si 0.345 -0.587 -3.277", "O 0.402 -0.169 -0.280", "P 1.261 -1.336 0.377", "O 0.013 -2.311 0.365", "O 1.648 -0.922 1.838", "O 2.458 -1.814 -0.345", "O 1.031 2.472 -0.591", "O 0.134 0.851 2.934", "O 0.890 3.245 2.014", "H -2.718 -0.165 1.190", "H -1.927 -1.414 1.903", "H -0.114 -2.615 -2.140", "H -0.198 0.771 -3.121", "H 1.761 -0.684 -2.891", "H 0.145 -1.074 -4.660", "H -1.199 0.057 1.805", "H -1.483 -1.954 -2.695", "H 0.966 3.029 1.048", "H 0.347 2.866 -1.153", "H 0.789 1.519 -0.523", "H 0.062 0.847 3.901", "H 1.051 -0.245 2.314", "H 0.434 1.766 2.669", "H 1.782 3.507 2.287"], "saddle 8": ["N 1.322 0.737 -1.735", "Si 0.761 -0.807 -2.443", "F 2.025 -1.423 -3.184", "F -0.244 -0.293 -3.572", "N 0.007 -1.884 -1.424", "Si 0.602 -3.313 -0.595", "O -0.238 1.582 2.852", "P -0.051 0.571 1.650", "O -1.301 -0.425 1.898", "O 1.253 -0.140 1.835", "O -0.262 1.258 0.314", "O 2.754 -1.046 -0.220", "O -2.443 2.812 -0.038", "O -2.368 3.105 2.668", "H 2.259 0.610 -1.322", "H 1.359 1.516 -2.405", "H -0.990 -1.698 -1.276", "H 1.850 -3.755 -1.248", "H 0.820 -3.077 0.849", "H -0.443 -4.355 -0.743", "H -3.169 2.263 -0.370", "H -1.505 -0.992 1.136", "H -1.660 2.205 0.017", "H -2.540 3.044 1.692", "H 3.473 -1.617 0.084", "H 2.260 -0.765 0.593", "H 0.682 1.023 -0.911", "H -1.069 2.159 2.809", "H -3.142 2.704 3.092"], "saddle 9": ["N -0.909 -0.597 2.495", "Si 0.208 -0.972 1.008", "F -0.785 -2.227 0.650", "F 1.369 -1.588 1.966", "N 1.189 -1.404 -0.585", "Si 2.861 -0.704 -0.789", "O -1.538 0.349 -0.162", "P -0.549 1.483 0.060", "O 0.626 0.661 0.807", "O -0.939 2.671 0.872", "O 0.054 1.990 -1.313", "O -0.387 2.096 3.521", "O -2.442 -0.584 -2.518", "O 0.157 -0.062 -2.982", "H -0.642 0.270 3.003", "H -0.906 -1.370 3.170", "H 0.657 -1.108 -1.427", "H 3.555 -1.593 -1.743", "H 3.530 -0.705 0.523", "H 2.707 0.652 -1.339", "H -1.884 -0.469 2.204", "H 1.232 -2.428 -0.661", "H 0.148 1.271 -2.010", "H -1.092 2.428 4.097", "H -0.806 -0.288 -3.051", "H -3.091 0.026 -2.900", "H -2.213 -0.201 -1.631", "H 0.509 -0.019 -3.883", "H -0.618 2.420 2.618"]}, "notes_on_the_results": {"doubts": ["For saddle 1: the surface is so flat that the vibrations don't confirm it as a saddle."]}, "run_times": ["search by a learned potential (OrbMol-v2) plus a model of solvation (29 atoms): 908 s on 32 vCPUs (AMD EPYC).", "convergence of saddles, with the descents to their ends, by B3LYP-D4 in C-PCM water, in PySCF, 15 runs (29 atoms): 218 to 1,529 s each on 16 vCPUs (AMD EPYC, Intel Xeon).", "relaxation of the lowest candidates by B3LYP-D4 in C-PCM water, in PySCF, 11 runs (29 atoms): 50 to 687 s each on 16 vCPUs (AMD EPYC, Intel Xeon).", "vibrations by B3LYP-D4 in C-PCM water, in PySCF, 17 runs (29 atoms): 612 to 995 s each on 32 vCPUs (AMD EPYC, Intel Xeon).", "def2-TZVPD single points in PySCF, in four functionals in SMD water, and in ωB97M-V also in C-PCM and a vacuum, 20 runs (29 atoms): 597 to 1,187 s each on 8 vCPUs (AMD EPYC, Intel Xeon).", "search by a learned potential (OrbMol-v2) plus a model of solvation, 4 runs (12 to 17 atoms): 94 to 428 s each on 16 vCPUs (AMD EPYC, Intel Xeon).", "relaxation of the lowest candidates by B3LYP-D4 in C-PCM water, in PySCF, 6 runs (7 to 17 atoms): 19 to 280 s each on 4 vCPUs (AMD EPYC, Intel Xeon).", "vibrations by B3LYP-D4 in C-PCM water, in PySCF, 3 runs (7 to 12 atoms): 32 to 238 s each on 4 vCPUs (AMD EPYC).", "vibrations by B3LYP-D4 in C-PCM water, in PySCF, 3 runs (13 to 17 atoms): 142 to 213 s each on 16 vCPUs (AMD EPYC).", "def2-TZVPD single points in PySCF, in four functionals in SMD water, and in ωB97M-V also in C-PCM and a vacuum, 6 runs (7 to 17 atoms): 45 to 293 s each on 4 vCPUs (AMD EPYC, Intel Xeon).", "search by a learned potential (OrbMol-v2) plus a model of solvation, 2 runs (7 to 8 atoms): 22 to 161 s each on 4 vCPUs (AMD EPYC)."]}